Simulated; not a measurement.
{"formula": "EuAl2S4", "space_group": "Cccm", "property": "electronic permittivity and Born charges", "method": {"name": "HSE06 perturbation theory, with the ions held, on the structure from r²SCAN, in its magnetic order", "program": "dft", "known_error": "In our tests of HSE06 on 15 magnetic insulators, beside four in which it gave no value or didn't finish, the electronic permittivity was typically 6% from the measured one, and no crystal's mean error was much over 10%, except in two compounds of Eu, whose values were 20 and 51% too high."}, "notes": ["The indices and the reflectance, at normal incidence, hold well below the gap and above the vibrations, and the polarisability is by Clausius and Mossotti's relation. A single permittivity is a mean over directions, and the single index and the reflectance follow from the mean electronic permittivity. The principal indices are listed lowest first, and the birefringence is their spread.", "Tensors have x along a and y in the plane of a and b, and a Born tensor is that of the atom at its site's listed position, with a row for each direction of the field. An element's sites are numbered in the structure's order.", "The structure's stability wasn't tested in HSE06.", "The remaining notes are on the crystal's structure and ground state.", "r²SCAN can make the volume of a compound of divalent Eu 5% too small.", "r²SCAN puts europium's filled 4f states too high, so the real gap may be much wider than r²SCAN's.", "r²SCAN can choose the wrong magnetic order, or give one to a crystal that really has none."], "caution": "Some of these results are doubtful; see the notes after them.", "values": {"electronic_permittivity": 4.49, "refractive_index": 2.12, "principal_refractive_indices": [2.093, 2.096, 2.166], "birefringence": 0.072, "reflectance_below_the_gap": 0.129, "electronic_polarisability_Å3_per_formula_unit": 20.8, "electronic_permittivity_tensor": [[4.69, 0, 0], [0, 4.38, 0], [0, 0, 4.4]], "born_charges_e": [{"site": "Eu", "mean": 2.55, "tensor": [[1.96, 0, 0], [0, 2.83, 0], [0, 0, 2.88]]}, {"site": "Al", "mean": 2.46, "tensor": [[3.25, -0.26, 0], [0, 2.08, 0], [0, 0, 2.05]]}, {"site": "S1", "mean": -1.86, "tensor": [[-2.12, -0.29, 0], [-0.33, -1.49, 0], [0, 0, -1.98]]}, {"site": "S2", "mean": -1.87, "tensor": [[-2.11, 0.23, 0], [0.19, -2.01, 0], [0, 0, -1.5]]}]}, "structure": {"cell": {"a": 5.941, "b": 10.419, "c": 10.451}, "sites": [["Eu", "4a", 0, 0, 0.25], ["Al", "8l", 0.0011, 0.2611, 0], ["S", "8k", 0.25, 0.25, 0.1635], ["S", "8l", 0.2332, 0.9129, 0]], "relaxed_in": "r²SCAN", "starting_structure": "a calculated one from the Materials Project"}, "ground_state": {"method": "r²SCAN", "program": "dft", "energy_above_hull_meV_per_atom": 0, "magnetic_order": "ferromagnetic", "kind_of_order_is_decided_in_this_method": false}, "notes_on_the_results": {"notes": ["Where the gap without exact exchange is narrow or closed, as it is here, HSE06's electronic permittivity can be far off.", "The remaining notes are on the crystal's structure and ground state.", "The magnetic order is undecided, since the lowest states are too close to rank with confidence.", "The gap depends on the order: in r²SCAN and on the same k-points, another state, with opposed spins and no net moment, has a gap that is 0.10 eV wider."]}, "run_times": {"this_property": ["HSE06 single point (14 atoms, 32 k-points, spin-polarised): 37 s on 16 vCPUs (AMD EPYC).", "HSE06 DFPT permittivity and Born charges with their ground state (14 atoms, 32 k-points, further k-points of its own for the field's response, spin-polarised): 4.1 min on 32 vCPUs (AMD EPYC).", "Together these used 2.4 vCPU-hours."]}}